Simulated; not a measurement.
{"formula": "Bi2Ge2Te5", "space_group": "P-3m1", "property": "band gap", "method": {"name": "HSE06, without phonons or spin–orbit coupling, but for the values that name the coupling", "program": "dft", "known_error": "In our tests on 56 compounds of Tl, Pb or Bi, HSE06 without spin–orbit coupling missed the measured gap by 0.5 eV on average, and was usually too wide."}, "notes": ["HSE06's band edges were sought on its k-mesh, at points where the ground state's bands lie at or near their edges, and where its own levels pointed to a narrower gap. So a place that symmetry doesn't fix is usually taken from those bands, and is only rough.", "The change that spin–orbit coupling makes to the gap is from HSE06 made self-consistent with it.", "The gap with the coupling is the one to compare with measurement.", "In our tests on 16 gaps under 4 eV, HSE06 with the coupling was 0.2 eV narrower than measured on average, and it can be 1 eV narrower in an ionic crystal.", "Coordinates of k are in the reciprocal axes of the conventional cell."], "caution": "Some of these results are doubtful; see the notes after them.", "values": {"band_gap_eV": 0.98, "gap_type": "indirect", "valence_top_at": "Γ", "conduction_bottom_at": "near k = (0.05, 0.05, 0)", "least_direct_gap_eV": 1.04, "least_direct_gap_at": "Γ", "band_gap_with_spin_orbit_eV": 0.12, "gap_type_with_spin_orbit": "direct, or nearly so", "least_direct_gap_with_spin_orbit_eV": 0.12}, "structure": {"cell": {"a": 4.303, "c": 17.429}, "sites": [["Bi", "2c", 0, 0, 0.3124], ["Ge", "2d", "1/3", "2/3", 0.0966], ["Te", "1a", 0, 0, 0], ["Te", "2d", "1/3", "2/3", 0.4133], ["Te", "2d", "1/3", "2/3", 0.8087]], "relaxed_in": "r²SCAN+rVV10", "starting_structure": "a calculated one from the Materials Project"}, "ground_state": {"method": "r²SCAN+rVV10", "program": "dft", "energy_above_hull_meV_per_atom": 35, "band_gap_eV": 0.74, "band_gap_with_spin_orbit_eV": 0.0, "magnetic_order": "none"}, "notes_on_the_results": {"notes": ["At their nearest, the two edges' k-points lie 0.15 Å⁻¹ apart.", "In so narrow a gap the coupling may have inverted the bands, which this calculation doesn't check."]}, "run_times": {"this_property": ["HSE06 single point with band energies, 2 runs (9 atoms, bands at 8 k-points): 18 s (36 k-points) and 44 s (98 k-points) on 16 vCPUs (AMD EPYC).", "HSE06+SOC single point with band energies, 4 runs (9 atoms, 36 k-points): from 81 s (bands at 1 k-point) to 2.8 min (bands at 3 k-points) on 32 vCPUs (AMD EPYC), summing to 7.8 min.", "Together these used 4.5 vCPU-hours."]}}